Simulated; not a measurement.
{"formula": "Zr5Sn2Ge2", "space_group": "Cmce", "property": "relaxed structure and formation energy", "method": {"name": "r²SCAN", "program": "dft", "known_error": "On alloys and other crystals with few anions or none in our tests, it missed measured formation enthalpies by 0.05 eV per atom and volumes by 1.5% on average. Its competing phases and elements may have used any of our builds. Put on one zero, their energies agreed within 0.13 meV per atom in nine of ten, but about one magnetic run in fifty ended in another state."}, "notes": ["A learned potential took the relaxation's first steps, and DFT finished it. No distortion of lower symmetry was looked for, except any that an order of spins or orbitals brings, so the crystal may be unstable against one.", "The values with spin–orbit coupling rest on a further run, with no atom moved. All the others leave it out.", "The hull is built from a list of measured and predicted phases of these elements, in the same method. Most of those were relaxed by a learned potential and then loosely by DFT, which in a few left the potential's cell as it was.", "In our tests the cohesive energies of 22 transition metals missed by 0.4 eV per atom on average, and a compound carries its elements' errors in proportion.", "The states at the Fermi level are averaged over about 0.1 eV.", "A label such as Zr1 counts that element's sites, in the structure's order.", "Our list of phases has no other structure of this formula, so none was compared.", "r²SCAN puts grey tin, the reference for Sn, about 0.1 eV per atom too far below white tin, the metal (against the real difference in Mehl et al., arXiv:2010.07168). So a metal's formation energy can be about 0.1 eV too high for each Sn atom, as our fit to measured intermetallics also finds, with a wide scatter. That changes its energy above the hull only where elemental Sn is a competing phase."], "structure": {"cell": {"a": 14.331, "b": 7.393, "c": 7.299}, "sites": [["Zr", "4a", 0, 0, 0], ["Zr", "16g", 0.1255, 0.1673, 0.3307], ["Sn", "8d", 0.2108, 0, 0], ["Ge", "8f", 0, 0.13, 0.6297]], "relaxed_in": "r²SCAN", "before_relaxation": {"source": "a calculated one from the Alexandria database", "space_group": "Cmce", "cell": {"a": 14.4, "b": 7.408, "c": 7.312}, "sites": [["Zr", "4a", 0, 0, 0], ["Zr", "16g", 0.1256, 0.1681, 0.3301], ["Sn", "8d", 0.2117, 0, 0], ["Ge", "8f", 0, 0.1299, 0.6295]]}}, "values": {"formation_energy_eV_per_atom": -0.74, "energy_above_hull_meV_per_atom": 84, "cohesive_energy_eV_per_atom": 5.49, "band_gap_eV": 0.0, "states_at_fermi_level_per_eV_per_atom": 0.62, "unenhanced_sommerfeld_coefficient_mJ_per_K2_per_mol_of_atoms": 1.47, "density_g_per_cm3": 7.2, "volume_Å3_per_atom": 21.48, "magnetic_order": "none", "formation_energy_with_spin_orbit_eV_per_atom": -0.743, "band_gap_with_spin_orbit_eV": 0.0, "states_at_fermi_level_with_spin_orbit_per_eV_per_atom": 0.63, "dimensions_of_bonding": 3, "is_polar": false, "nearest_neighbours_Å": {"Ge–Ge": 2.7, "Zr–Ge": 2.76, "Zr–Sn": 2.93}, "neighbours": {"Zr1": "4 Ge (2 at 2.87 and 2 at 2.89 Å), 2 Sn at 3.02 Å and 8 Zr (4 at 3.25 and 4 at 3.29 Å)", "Zr2": "3 Ge (1 at 2.76, 1 at 2.84 and 1 at 2.86 Å), 3 Sn (1 at 2.93, 1 at 2.98 and 1 at 3.01 Å) and 9 Zr at 3.25 to 3.88 Å", "Sn": "7 Zr at 2.93 to 3.02 Å", "Ge": "1 Ge at 2.70 Å and 8 Zr at 2.76 to 2.89 Å"}, "shortest_distances_of_other_pairs_Å": {"Sn–Sn": 3.82}, "lowest_mixture_of_other_formulas": [{"formula": "Zr5Sn3Ge", "space_group": "P6_3/mcm", "share_of_atoms": 0.667, "formation_energy_eV_per_atom": -0.776, "structure_is_by_analogy": true}, {"formula": "Zr5Ge4", "space_group": "P4_12_12", "share_of_atoms": 0.333, "formation_energy_eV_per_atom": -0.921, "structure_is_from": "the Materials Project"}], "energy_above_that_mixture_meV_per_atom": 84}, "notes_on_the_results": {"notes": ["The formation energy is relative to ω-Zr (lower in r²SCAN than its usual form), grey Sn and diamond Ge.", "No lower state came from starting with parallel or opposed spins."]}, "run_times": {"relaxation_and_ground_state": ["The learned potential PET-MAD, first guess at the structure, which DFT may not use (18 atoms): 14 s on 4 vCPUs (AMD EPYC).", "r²SCAN single point, 2 runs (18 atoms): 27 s (90 k-points, light settings) and 43 s (3×3×3 k-mesh, spin-polarised) on 4 vCPUs (Intel Xeon).", "r²SCAN single point, 10 runs (18 atoms): from 12 s to 60 s (both of those: 90 k-points, spin-polarised, light settings) on 16 vCPUs (Intel Xeon), summing to 4.6 min.", "r²SCAN relaxation (18 atoms, 96 k-points, 5 steps): 11 s on 16 vCPUs (Intel Xeon).", "r²SCAN single point with band energies (18 atoms, 128 k-points, bands at 127 k-points): 35 s on 16 vCPUs (Intel Xeon).", "r²SCAN single point with density of states (18 atoms, 48 k-points, 384-point k-mesh for the density of states): 13 s on 16 vCPUs (Intel Xeon).", "r²SCAN+SOC single point with density of states (18 atoms, 48 k-points, 384-point k-mesh for the density of states): 83 s on 16 vCPUs (Intel Xeon).", "Together these used 1.9 vCPU-hours."]}}